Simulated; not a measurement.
{"formula": "CdS", "space_group": "Fm-3m", "property": "point defect", "of": {"defect": "Cd on S's site"}, "method": {"name": "r²SCAN supercell at one k-point, searched from several starting structures in PBEsol, corrected for its size, and set against HSE06's band edges", "program": "VASP 6.6.1, with our DFT code for the band edges and the permittivity, and pydefect 0.10.1 for the correction"}, "notes": ["Only the nearest neighbours are listed, so longer bonds may be left out.", "The remaining notes are on the crystal's structure and ground state.", "A real form can lie above another if it is made at high pressure or temperature. DFT can also misrank two forms, as r²SCAN puts rutile above anatase, and hcp Co above bcc."], "caution": "The crystal's structure or ground state is in some doubt; see the notes after the results.", "values": {"host_band_gap_eV": 1.24, "stable_charges": [2, 1, 0], "transition_levels": [{"charges": "+2/+1", "above_valence_band_eV": 1.22, "below_conduction_band_eV": 0.02, "kind": "shallow donor"}, {"charges": "+1/0", "above_valence_band_eV": 1.23, "below_conduction_band_eV": 0.0, "kind": "shallow donor"}], "formation_energy_with_fermi_level_at_valence_band_top_eV": {"+2": -1.38, "+1": -0.16, "0": 1.07}, "formation_energy_with_fermi_level_in_mid_gap_eV": -0.15, "growth_for_these_energies": {"favours_the_defect": "most", "chemical_potentials_from_elements_at_0_K_eV": {"Cd": 0.0, "S": -1.46}, "in_equilibrium_with": ["elemental Cd"]}, "opposite_growth": {"chemical_potentials_from_elements_at_0_K_eV": {"Cd": -1.45, "S": -0.01}, "in_equilibrium_with": ["solid CdS₂ from the Materials Project"], "adds_to_formation_energy_eV": 2.9}}, "structure": {"cell": {"a": 5.453}, "sites": [["Cd", "4a", 0, 0, 0], ["S", "4b", 0.5, 0.5, 0.5]], "relaxed_in": "r²SCAN", "starting_structure": "a calculated one from the Materials Project"}, "ground_state": {"method": "r²SCAN", "program": "our DFT code", "energy_above_hull_meV_per_atom": 80, "magnetic_order": "none"}, "notes_on_the_results": {"notes": ["Charges from +2 to −4 were calculated, in a supercell of 54 atoms whose images lie 11.6 Å apart. There, at one mean-value k-point, away from Γ, VASP relaxed 17 defect structures with PBEsol, and then, with r²SCAN, the best at each charge that the defect held. A relaxation stops, often at its first step in the second functional, once it is predicted to gain under 4 meV more in the first or 8 meV in the second, and that gain is counted. One that runs out of steps may have up to 50 meV left. The size correction (after Kumagai and Oba) uses a static permittivity of 29.", "Aligned by the mean electrostatic potential, HSE06's valence-band top lies 0.37 eV below r²SCAN's, and its conduction-band bottom 0.14 eV above r²SCAN's, whose gap is 0.72 eV with the supercell's settings. Unless it is said below, a deep level stays put while those edges move, so its depth changes by that edge's shift.", "The level (+2/+1) is shallow: no deeper state of its electron was found by a search that began in PBEsol, and a hydrogen-like model with a calculated band mass of 0.23 free-electron masses binds it by roughly 0.015 eV. The level (+1/0) is shallow: no deeper state of its electron was found by a search that began in PBEsol, and a hydrogen-like model with a calculated band mass of 0.23 free-electron masses binds it by under 0.01 eV.", "At a charge of +2, it has 6 Cd at 2.95 Å, where S had 6 Cd at 2.73 Å.", "With the Fermi level less than 0.69 eV above the valence-band top its energy is below zero, so it would form until it had pushed the Fermi level back.", "The remaining notes are on the crystal's structure and ground state.", "The crystal lies 80 meV per atom above another structure of this formula, a measured one (COD 1011054) in space group P6_3mc.", "At its size, the gap in r²SCAN is typically 20 to 40% too narrow, by our tests, and can be under half the real one."], "on_the_method": {"known_error": "This sort of defect wasn't checked systematically, but donors' levels deeper than 0.1 eV were 0.4 eV from measured ones on average, and anion vacancies' 0.6 eV; formation energies were 0.5 eV off for Schottky and Frenkel pairs, nearly all in halides, and a like calculation of neutral oxygen vacancies was 0.8 eV off."}}, "run_times": {"this_property": ["Our DFT code, r²SCAN single point (2 atoms, 6×6×6 k-mesh): 4 s on 4 vCPUs (Intel Xeon Platinum 8259CL).", "Our DFT code, HSE06 single point with band energies (2 atoms, 7×7×7 k-mesh, bands at 3 k-points): 32 s on 16 vCPUs (AMD EPYC).", "Our DFT code, r²SCAN single point with band energies (2 atoms, 432 k-points, bands at 4 k-points): 4 s on 4 vCPUs (AMD EPYC).", "Our DFT code, r²SCAN DFPT Γ-point phonons, permittivity and Born charges with their ground state (2 atoms, 7×7×7 k-mesh, further k-points of its own for the field's response): 11 s on 4 vCPUs (AMD EPYC).", "pydefect, finite-size charge corrections, 16 runs: 2 to 3 s each on 4 vCPUs (AMD EPYC), summing to 38 s.", "Its runs, timed or not, include those on the perfect crystal, and any on an element, but not those behind its hull of competing phases."]}}